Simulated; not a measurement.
{"formula": "CeCo2As2", "space_group": "I4/mmm", "property": "relaxed structure and formation energy", "method": {"name": "r²SCAN", "program": "dft", "known_error": "On magnetic metals in our tests, it missed measured formation enthalpies by 0.08 eV per atom and volumes by 2% on average."}, "notes": ["A learned potential took the relaxation's first steps, and DFT finished it. No distortion of lower symmetry was looked for, except any that an order of spins or orbitals brings, so the crystal may be unstable against one.", "The hull is built from a list of measured and predicted phases of these elements, in the same method. Most of those were relaxed by a learned potential and then loosely by DFT, which in a few left the potential's cell as it was.", "In our tests the cohesive energies of 22 transition metals missed by 0.4 eV per atom on average, and a compound carries its elements' errors in proportion.", "The states at the Fermi level are averaged over about 0.1 eV.", "A real form can lie above another if it is made at high pressure or temperature. DFT can also misrank two forms, as r²SCAN puts rutile above anatase, and hcp Co above bcc.", "r²SCAN leaves the 4f electron of trivalent Ce at the Fermi level, which can make an insulator a metal. A partly filled 4f shell has several states in r²SCAN, and a calculation can end in one that is up to 0.1 eV per atom above the lowest. r²SCAN puts the magnetic metals Cr, Fe and Co too low in energy beside many of their compounds, so one that has been made can seem unstable, most of all where that element is among its competing phases. In our tests, the formation energies of CoSb, Co₂P, Zr₂Co, HfCo₂, FeGe, FeSi and Cr₃Si lay about 0.1 to 0.2 eV per atom above measured ones, but those of Pt's alloys with Cr or Fe (CrPt₃, FePt, FePt₃ and Fe₃Pt) lay about as far below.", "r²SCAN can give a metal moments that are too large, or that the real one lacks, and can choose the wrong order.", "The moment on Ce is the spin alone, without the orbital moment, which opposes the spin and is usually larger."], "caution": "Some of these results are doubtful; see the notes after them.", "values": {"formation_energy_eV_per_atom": -0.743, "energy_above_hull_meV_per_atom": 41, "cohesive_energy_eV_per_atom": 4.58, "band_gap_eV": 0.0, "states_at_fermi_level_per_eV_per_atom": 0.62, "unenhanced_sommerfeld_coefficient_mJ_per_K2_per_mol_of_atoms": 1.47, "density_g_per_cm3": 8.17, "volume_Å3_per_atom": 16.58, "magnetic_order": "ferrimagnetic", "kind_of_order_is_decided_in_this_method": false, "net_moment_μB_per_formula_unit": 1.46, "dimensions_of_bonding": 3, "is_polar": false, "nearest_neighbours_Å": {"Co–As": 2.33, "Ce–As": 3.18}, "neighbours": {"Ce": "8 As at 3.18 Å and 8 Co at 3.23 Å [distorted CeAs₈ cube; 2 more As at 3.65 Å]", "Co": "4 As at 2.33 Å, 4 Co at 2.87 Å and 4 Ce at 3.23 Å [CoAs₄ tetrahedron, angles 104 to 121°]", "As": "4 Co at 2.33 Å, 1 As at 2.73 Å and 4 Ce at 3.18 Å"}, "lowest_mixture_of_other_formulas": [{"formula": "CeAs", "space_group": "Fm-3m", "share_of_atoms": 0.4, "formation_energy_eV_per_atom": -1.752, "structure_is_from": "the Materials Project"}, {"formula": "CoAs2", "space_group": "P2_1/c", "share_of_atoms": 0.3, "formation_energy_eV_per_atom": -0.277, "structure_is_from": "the Materials Project"}, {"formula": "Co", "share_of_atoms": 0.3}], "energy_above_that_mixture_meV_per_atom": 41}, "measured": ["Measured: saturation moment per atom 0.2 μB (single crystal, 2 K, magnetization against field)."], "structure": {"cell": {"a": 4.065, "c": 10.032}, "sites": [["Ce", "2a", 0, 0, 0], ["Co", "4d", 0, 0.5, 0.25], ["As", "4e", 0, 0, 0.3641]], "relaxed_in": "r²SCAN", "before_relaxation": {"source": "a calculated one from the Materials Project", "space_group": "I4/mmm", "cell": {"a": 4.073, "c": 9.981}, "sites": [["Ce", "2a", 0, 0, 0], ["Co", "4d", 0, 0.5, 0.25], ["As", "4e", 0, 0, 0.3644]]}}, "notes_on_the_results": {"notes": ["Through its 8 As, Ce shares faces with 4 Ce, edges with 4 Ce and 8 Co, and corners with 16 Co. Through its 4 As, Co shares edges with 4 Ce and 4 Co, and corners with 8 Ce and 4 Co (Co–As–Co 121°).", "The formation energy is relative to fcc Ce, ferromagnetic fcc Co (lower in r²SCAN than its usual form) and black As (not its usual form).", "Another structure of this formula, one built by analogy with a form of ThCo₂As₂, in space group P4/nmm, lies 18 meV per atom below the crystal. That structure has a formation energy of −0.761 eV per atom and 15.9 Å³ per atom, and is listed with 10 atoms in its primitive cell. On its own mesh of k-points, that structure's gap is zero in r²SCAN (a full calculation may find another magnetic order, and a gap that differs by about 1 eV).", "The relaxed crystal is itself among the listed phases, one from the Materials Project, and the Materials Project or the COD lists a sample in its space group.", "The magnetic order is undecided, since the lowest states are too close to rank with confidence."]}, "run_times": {"relaxation_and_ground_state": ["r²SCAN single point, 11 runs: from 15 s (5 atoms, 512 k-points, light settings) to 1.9 min (10 atoms, 256 k-points, spin-polarised, light settings) on 4 vCPUs (AMD EPYC), summing to 10 min.", "r²SCAN single point, 4 runs (10 atoms, spin-polarised): from 20 s (288 k-points, light settings) to 85 s (256 k-points, light settings) on 16 vCPUs (AMD EPYC), summing to 3.4 min.", "r²SCAN relaxation (5 atoms, 512 k-points, spin-polarised, 6 steps): 1.8 min on 4 vCPUs (AMD EPYC).", "r²SCAN relaxation (10 atoms, 256 k-points, spin-polarised, 5 steps): 1.8 min on 16 vCPUs (AMD EPYC).", "r²SCAN single point with band energies (5 atoms, 1,152 k-points, bands at 284 k-points, spin-polarised): 24 s on 16 vCPUs (AMD EPYC).", "r²SCAN single point with band energies, 2 runs (5 atoms, 1,152 k-points, spin-polarised): 62 s (bands at 17 k-points) and 64 s (bands at 49 k-points) on 4 vCPUs (AMD EPYC).", "Together these used 2.4 vCPU-hours."]}}